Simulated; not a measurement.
{"formula": "Ti2Co2PdAl5", "space_group": "P4/mbm", "property": "plasma frequency and Fermi velocity", "method": {"name": "r²SCAN", "program": "The DFT code and BoltzTraP2 26.3.1", "known_error": "In our tests on 28 metals, its plasma frequencies missed the measured ones by 13% in the median and were mostly too high, most of all in the magnets Fe and FeSn, at 1.7 and 2.6 times the measured."}, "notes": ["BoltzTraP2 interpolated the bands from 195 irreducible k-points. The sums over the Fermi surface are at 300 K, without spin–orbit coupling. The plasma frequency is Drude's, unscreened. All electrons are taken to have one mean free path λ, which isn't calculated. Correlations that make electrons heavier are left out.", "The remaining notes are on the crystal's structure and ground state.", "r²SCAN puts the magnetic metals Cr, Fe and Co too low in energy beside many of their compounds, so one that has been made can seem unstable, most of all where that element is among its competing phases."], "structure": {"cell": {"a": 8.56, "c": 3.88}, "sites": [["Ti", "4g", 0.1727, 0.6727, 0], ["Co", "4g", 0.3835, 0.8835, 0], ["Pd", "2a", 0, 0, 0], ["Al", "2c", 0, 0.5, 0.5], ["Al", "8j", 0.0731, 0.2072, 0.5]], "relaxed_in": "r²SCAN", "starting_structure": "a calculated one from the Alexandria database"}, "values": {"plasma_frequency_eV": 2.99, "rms_fermi_velocity_1e5_m_per_s": 3.87, "resistivity_times_mean_free_path_1e-16_ohm_m2": 22.5, "lowest_plasma_frequency_eV": 2.93, "highest_plasma_frequency_eV": 3.1, "resistivity_times_mean_free_path_along_best_axis_1e-16_ohm_m2": 20.5, "resistivity_times_mean_free_path_along_worst_axis_1e-16_ohm_m2": 23.6}, "ground_state": {"method": "r²SCAN", "program": "dft", "energy_above_hull_meV_per_atom": 106, "magnetic_order": "none"}, "notes_on_the_results": {"notes": ["The plasma frequency is 2.93 eV in the ab plane and 3.10 along c, with a root mean square of 2.99. On their own k-mesh, these sums have 0.32 states per eV and atom at the Fermi level.", "The resistivity times λ is 23.6 × 10⁻¹⁶ Ω m² in the ab plane and 20.5 along c, with a harmonic mean of 22.5."]}, "run_times": {"this_property": ["r²SCAN single point with band energies, 5 runs (20 atoms, 160 k-points): from 7 s (bands at 40 k-points) to 55 s (bands at 320 k-points) on 16 vCPUs, summing to 2.4 min.", "BoltzTraP2, band interpolation and Boltzmann transport, 3 runs (20 atoms): from 3 s (9 bands, 40 irreducible k-points) to 4 s (10 bands, 90 irreducible k-points) on 4 vCPUs (AMD EPYC), summing to 10 s.", "Together these used 39 vCPU-minutes."]}}